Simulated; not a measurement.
{"formula": "Ca3Au4Ga4", "space_group": "Immm", "property": "optical response and colour of a metal", "method": {"name": "r²SCAN", "program": "dft", "known_error": "In our tests on 21 metals, its reflectance near 633 nm missed the measured one by 4 percentage points in the median, but by 19 to 28 in copper, TiN and AuAl₂, and in an earlier test by 38 in VN."}, "notes": ["The spectrum is that of independent particles, without local fields or spin–orbit coupling. The free electrons' damping isn't calculated, but taken as 0.1 eV. The transitions between bands are smeared by 0.1 eV, and their lifetimes, which would smooth peaks and dips, are left out.", "A reflectance is a flat surface's at normal incidence, and the colour is that of its mirror reflection in daylight. They and ε are means over polarisations. The film is free-standing and has that mean ε, and the sunlight is AM1.5G. The sphere is far smaller than the wavelength, and a value for a range is a mean over photon energy.", "r²SCAN puts the filled d bands of Au too high, so any transitions from them begin too low, in a true metal by some tenths of an eV.", "The lowest plasmon is taken as the first energy at which ε₁ rises through zero with an ε₂ under 2, or under 5 if that zero is sharp. The strongest peak of energy loss can lie far higher. Over 8 eV ε₁ often grazes zero, so the plasmon can be many eV wide, and another zero could have counted. Its energy hasn't been tested against measurement."], "caution": "The crystal's structure or ground state is in some doubt; see the notes after the results.", "structure": {"cell": {"a": 4.05, "b": 4.511, "c": 25.926}, "sites": [["Ca", "2a", 0, 0, 0], ["Ca", "4j", 0.5, 0, 0.3544], ["Au", "4i", 0, 0, 0.2559], ["Au", "4j", 0.5, 0, 0.0948], ["Ga", "4i", 0, 0, 0.4517], ["Ga", "4j", 0.5, 0, 0.1927]], "relaxed_in": "r²SCAN", "starting_structure": "a calculated one from the Alexandria database"}, "values": {"unscreened_plasma_energy_of_free_electrons_eV": 5.11, "least_unscreened_plasma_energy_over_polarisations_eV": 3.73, "polarisation_of_plasmon_and_onset": "along a", "lowest_plasmon_eV": 11.56, "interband_onset_eV": null, "reflectance_percent": {"450 nm": 60, "550 nm": 66, "633 nm": 72, "650 nm": 72}, "permittivity_at_633_nm": {"ε1": -13, "ε2": 9.6}, "interband_ε2": {"0.5 eV": 90, "0.75 eV": 55, "1 eV": 41, "1.25 eV": 25, "1.5 eV": 16, "2 eV": 8.6, "3 eV": 3.9, "5 eV": 6.5}, "plasmonic_quality_−ε1/ε2_at_633_nm": 1.3, "colour_CIELAB": {"L*": 86, "a*": 2, "b*": 7, "C*": 7}, "sunlight_absorbed_by_an_opaque_piece_percent": 28, "daylight_through_a_10_nm_film_percent": 43, "width_of_hyperbolic_range_eV": 0.0, "absorption_of_a_small_sphere_in_water_um2_per_um3": {"400 to 700 nm": 37, "700 to 1350 nm": 4.0}, "mean_interband_ε2_from_800_to_2500_nm": 42}, "ground_state": {"method": "r²SCAN", "program": "dft", "energy_above_hull_meV_per_atom": 45, "magnetic_order": "none"}, "notes_on_the_results": {"notes": ["The free electrons' plasma energy is 5.11 eV (6.0 along a, 5.4 along b and 3.7 along c). The plasmon is given for light polarised along a, where the crystal conducts best. That polarisation's ε₁ first rises through zero at 3.24 eV, but with an ε₂ of 3.4 that is too damped to count as a plasmon. With such a loss a zero counts only if its width is under a fifth of its energy, and this one's width is 1.08 eV. The lowest zero that is sharp, or has little loss, is the plasmon at 11.56 eV. By axis, the lowest plasmons are: none under 8 eV (a zero at 3.24 eV is too damped) along a, none under 8 eV (a zero at 3.46 eV is too damped) along b and 3.37 eV (a zero at 0.39 eV is too damped) along c.", "Up to 8 eV, the mean ε₂ of the transitions between bands has a local peak of 6.9 at 4.2 eV. For light polarised along a, the ε₂ of the transitions between bands is already over 1 at 0.3 eV, the lowest energy that is looked at, so no onset is given. A clear window, in which it stays under 1 just above the plasmon, is looked for only where the plasmon lies under 5 eV.", "At 633 nm, by axis, ε is −7.6 + 7.3i along a, −11 + 12i along b and −19 + 9.6i along c. Depending on the polarisation, it reflects 65% along a, 69% along b and 83% along c, a contrast of 17 points by the unrounded values.", "Between 0.5 and 5 eV, a small sphere of it in water absorbs with its most prominent peak at 3.04 eV, where its cross-section for each volume is 88 μm² per μm³ and ε is −3.4 + 2.2i for the polarisation that absorbs most. The sphere's plasmon needs ε₁ near −3.5 and a small ε₂.", "From 4.17 eV to 5.59 eV, ε₁ is negative for one polarisation and positive for another, and that is the widest of several such stretches. But to count as hyperbolic it has to be larger in size than ε₂ in both, and no such range is 0.05 eV wide. Within that stretch it comes nearest at 4.80 eV, where ε is 1.1 + 5.4i along a, −1.8 + 6.7i along b and 0.62 + 6.8i along c.", "The remaining notes are on the crystal's structure and ground state.", "Another structure of this formula, one from Alexandria in space group Immm too but with its atoms arranged differently, lies 43 meV per atom below the crystal."]}, "run_times": {"this_property": ["r²SCAN single point with independent-particle optics (11 atoms, 288 k-points, 166 bands, k·p interpolation between the k-points): 6.1 min on 4 vCPUs (Intel Xeon)."]}}